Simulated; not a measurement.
{"formula": "DyCuGe", "space_group": "P6_3mc", "property": "the elastic constants, and the bulk, shear and Young's moduli, in a hybrid", "method": {"name": "small strains in a hybrid, starting from the crystal as relaxed in PBE0", "program": "dft", "run_in": "PBE0", "as_run": ["The DFT code strained the relaxed crystal in PBE0. Its stresses are corrected for a coarse k-mesh by runs of r²SCAN. r²SCAN has next to no gap there, so a second coarse mesh checks that correction. With unscreened exchange a metal's shear constants may be further off."], "by_quantity": ["bulk modulus: PBE0, Hill's mean"], "in_general": "The crystal is strained slightly along each independent direction, in the hybrid that relaxed it and its own magnetic order. Each cell's atoms are relaxed on a coarse k-mesh, and r²SCAN's change of stress on a fine one corrects for that, except in a magnetic or correlated insulator, or where a strain nearly closes r²SCAN's gap. The moduli are Hill's means at 0 K. The DFT code relaxes the crystal and each strained cell's atoms, and gives the stresses. Our own scripts combine them and fit the constants.", "caveats": ["Those differ slightly, which adds to the error of any difference between the runs, and can by itself fail a check.", "Our PAW files hold the 4f electrons of Dy in the core, as those of a trivalent ion, so its 4f moments and levels are left out unless a method treats that shell by name."]}, "caution": "Some of these results are doubtful; see the notes after them.", "structure": {"cell": {"a": 4.256, "c": 7.199}, "sites": [["Dy", "2a", 0, 0, 0], ["Cu", "2b", "1/3", "2/3", 0.2187], ["Ge", "2b", "1/3", "2/3", 0.777]], "relaxed_in": "PBE0", "starting_structure": "a calculated one from the Materials Project"}, "values": {"bulk_modulus_in_GPa": 93, "shear_modulus_in_GPa": 64, "Young's_modulus_in_GPa": 155}, "notes_on_the_results": {"notes": ["The DFT code strained the relaxed crystal in PBE0. Its stresses are corrected for a coarse k-mesh by runs of r²SCAN. r²SCAN has next to no gap there, so a second coarse mesh checks that correction. With unscreened exchange a metal's shear constants may be further off.", "Elastic constants in GPa (atoms relaxed under strains of about 2%, x along a and y in the plane of a and b): C₁₁ = 202, C₁₂ = 62.0, C₁₃ = 60.0, C₃₃ = 105, C₄₄ = 77.4.", "A polycrystal, by Hill's mean: bulk modulus 92.5 GPa, shear modulus 63.7 GPa, Young's modulus 155 GPa, Poisson's ratio 0.22.", "With 196 k-points on the coarse mesh in place of 144, the bulk and shear moduli are 92.5 and 63.9 GPa, and single strains' stiffnesses move by up to 1%.", "Held at PBE0's lattice and not its own, and with its atoms relaxed, r²SCAN gives a bulk modulus of 92.0 GPa and a shear modulus of 58.1 GPa."], "on_the_method": {"caveats": ["With 196 k-points on the coarse mesh in place of 144, the bulk and shear moduli are 92.5 and 63.9 GPa, and single strains' stiffnesses move by up to 1%."]}}, "run_times": {"this_calculation": ["r²SCAN relaxation in a fixed cell for the elastic constants, 5 runs (6 atoms, 2,560 k-points): from 39 s (4 steps) to 9.7 min (6 steps) on 16 vCPUs, summing to 22 min.", "PBE0 relaxation in a fixed cell for the elastic constants, 4 runs (6 atoms, 144 k-points): from 1.8 min (3 steps) to 8.2 min (5 steps) on 16 vCPUs (Intel Xeon), summing to 19 min.", "r²SCAN single point for the elastic constants, 8 runs (6 atoms): from 10 s (144 k-points) to 18 s (196 k-points) on 4 vCPUs (Intel Xeon), summing to 1.8 min.", "r²SCAN single point for the elastic constants, 2 runs (6 atoms, 2,560 k-points): 54 to 58 s each on 4 vCPUs (Intel Xeon).", "r²SCAN single point for the elastic constants, 2 runs (6 atoms, 2,560 k-points): 42 to 76 s each on 16 vCPUs.", "PBE0 single point for the elastic constants, 4 runs (6 atoms, 196 k-points): 67 s to 2.9 min each on 16 vCPUs (Intel Xeon), summing to 8.1 min.", "Together these used 14 vCPU-hours."]}}